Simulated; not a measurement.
{"formula": "Gd3CoAlS7", "space_group": "P6_3", "property": "effective masses", "method": {"name": "r²SCAN without spin–orbit coupling or phonons, as the bare bands' conductivity masses, averaged over each edge's carriers at 300 K", "program": "The DFT code and BoltzTraP2 26.3.1", "known_error": "We have no test on magnets or on bands as narrow as its electrons', whose masses depend strongly on the functional, and whose real carriers often hop as small polarons."}, "notes": ["A carrier's mass is the harmonic mean over directions.", "The distance to the next band is the least at one k-point, among the states within 0.1 eV of the edge.", "The masses are averaged over magnetic domains.", "A density-of-states mass is that of one band with both spins which would hold as many carriers.", "Spin–orbit coupling on its heavy atoms can change the masses markedly.", "The moments are held in their order, which a real crystal may have lost at 300 K. Another order, even of nearly the same energy, can halve or double a heavy mass.", "The remaining notes are on the crystal's structure and ground state.", "r²SCAN can choose the wrong magnetic order, or give one to a crystal that really has none."], "caution": "Some of these results are doubtful; see the notes after them.", "values": {"electron_mass_mₑ": 9.3, "electron_masses_by_direction_mₑ": {"in the ab plane": 27, "along c": 4.0}, "electron_density_of_states_mass_mₑ": 4.9, "effective_density_of_conduction_states_at_300_K_per_cm3": 2.7e+20, "conduction_bottom_at": "M", "distance_to_the_next_conduction_band_of_its_spin_eV": 0.37, "distance_to_the_conduction_bottom_of_the_other_spin_eV": 1.53, "hole_mass_mₑ": 2.9, "hole_masses_by_direction_mₑ": {"in the ab plane": 3.6, "along c": 2.1}, "hole_density_of_states_mass_mₑ": 1.9, "effective_density_of_valence_states_at_300_K_per_cm3": 6.4e+19, "valence_top_at": "M", "distance_to_the_next_valence_band_of_its_spin_eV": 0.01, "distance_to_the_valence_top_of_the_other_spin_eV": 0.26}, "structure": {"cell": {"a": 9.683, "c": 6.156}, "sites": [["Gd", "6c", 0.154, 0.377, 0], ["Co", "2a", 0, 0, 0.3243], ["Al", "2b", "1/3", "2/3", 0.4249], ["S", "2b", "1/3", "2/3", 0.7867], ["S", "6c", 0.0919, 0.5698, 0.2732], ["S", "6c", 0.0998, 0.2334, 0.5886]], "relaxed_in": "r²SCAN", "starting_structure": "a calculated one from the Open Quantum Materials Database"}, "ground_state": {"method": "r²SCAN", "program": "dft", "energy_above_hull_meV_per_atom": 21, "magnetic_order": "ferrimagnetic", "kind_of_order_is_decided_in_this_method": false}, "notes_on_the_results": {"notes": ["The gap of these bands, 0.65 eV, is well under HSE06's, 2.28, but HSE06 can overstate the gaps of such compounds, so either may be the nearer.", "The remaining notes are on the crystal's structure and ground state.", "The magnetic order is undecided, since the lowest states are too close to rank with confidence.", "In its magnetic order, a distortion shifts atoms by up to 0.02 Å, which is averaged out in the structure that is given.", "Without a U, the gap in r²SCAN of a compound with moments on an open d shell can be several times too narrow."]}, "run_times": {"this_property": ["r²SCAN single point with band energies, 9 runs (24 atoms, 288 k-points, spin-polarised): from 3.0 min (bands at 1 k-point) to 8.4 min (bands at 160 k-points) on 16 vCPUs (AMD EPYC), summing to 45 min.", "BoltzTraP2, band interpolation and Boltzmann transport (24 atoms, 9 bands, 460 irreducible k-points): 5 s on 4 vCPUs (AMD EPYC).", "Together these used 12 vCPU-hours."]}}